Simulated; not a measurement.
{"series": "In through monolayer 1H-MoS₂ with no defect, under biaxial tension", "what_changes": "the strain", "about": "These values are gathered from the members' own records, and the series may have further members that aren't given here. A pair of members is compared in the methods that have both. The methods disagree on it if two put it in opposite orders, each by more than any stated margin, and it's otherwise too close to tell if one is within that margin. Signs are counted likewise. A percentage is null where the mean size is within the margin. Agreement between methods doesn't show that they're right.", "quantities": [{"quantity": "the barrier for one neutral atom to pass through, from where it lands on the upper face (0 where it falls into the opening; a low one can hide a deep trap, as it leaves out the energy to get away), in eV", "methods_and_checks": ["Plane-wave PAW DFT in our DFT code, on a neutral, free-standing sheet. r²SCAN+rVV10 (in TaS₂ and NbS₂, rev-vdW-DF2) relaxed the minima and paths, which the learned potential PET-MAD-S 1.6 proposed, and the other functionals are single points at its structures. The barriers are unchecked, as we found no measured one for a metal's passage through a known opening. Against related measurements, mostly on supported sheets or bulk crystals, r²SCAN+rVV10 missed two of our marks. Taking a top under the free atom's energy plus 0.3 eV as passable, it gave 4 of 5 reported outcomes (3 of them inferred with DFT's help), but not the only one that was blocked, Au at bilayer silica. For K on graphene it gave a binding 46% (0.46 eV) stronger, and a height just over 7% lower, than those on graphite, against marks of 25% and 7%. It met our marks on 6 bond lengths in graphene's holes (1.2% off on average; 4 are EXAFS fits of N-doped carbon powders) and on adatoms' sites and magnetism (5 of 6 right, but not Co's site). The search can miss a lower path or minimum. A second one, with other random starts and twice the effort, moved 5 of 58 random cases' barriers by over 0.1 eV: one down by 0.4 eV (53%), and four up by 8 to 14%. Another learned potential led DFT to a barrier over 0.1 eV lower in 2 of 27 (by 4 to 5%), and to such a deeper minimum in 1 of 28 (by 7% of its binding). Cells about twice as large moved 10 barriers by 0.05 eV on average (1.5% of their mean, but 45% of the smallest), and their binding energies by up to 7%, though the cases that depend most on the k-mesh weren't among them. In 4 cases VASP, on the same structures, differed by up to 0.02 eV in the barrier (at most 8%) and up to 0.13 eV in the binding energy (29% of that one)."], "members": [{"member": "0%", "r²SCAN+rVV10": 6.87, "HSE06+rVV10": 6.37, "rev-vdW-DF2": 6.95, "RPBE": 7.27}, {"member": "2%", "r²SCAN+rVV10": 5.58, "HSE06+rVV10": 5.1, "rev-vdW-DF2": 5.67, "RPBE": 5.94}, {"member": "4%", "r²SCAN+rVV10": 4.56, "HSE06+rVV10": 4.11, "rev-vdW-DF2": 4.66, "RPBE": 4.9}, {"member": "6%", "r²SCAN+rVV10": 3.56, "HSE06+rVV10": 2.96, "rev-vdW-DF2": 3.67, "RPBE": 3.93}], "agreement": {"margin": 0.1, "all methods": {"on_each_member's_sign": {"agree": 4, "disagree": 0}, "on_each_pair's_order": {"agree": 6, "disagree": 0}}, "HSE06+rVV10 against r²SCAN+rVV10": {"on_each_member's_sign": {"agree": 4, "disagree": 0}, "on_each_pair's_order": {"agree": 6, "disagree": 0}, "mean_difference": -0.507, "mean_absolute_difference_as_percent_of_the_mean_size": 9.9, "mean_absolute_difference_in_changes_between_members_as_percent_of_their_mean_size": 4.3}, "rev-vdW-DF2 against r²SCAN+rVV10": {"on_each_member's_sign": {"agree": 4, "disagree": 0}, "on_each_pair's_order": {"agree": 6, "disagree": 0}, "mean_difference": 0.095, "mean_absolute_difference_as_percent_of_the_mean_size": 1.8, "mean_absolute_difference_in_changes_between_members_as_percent_of_their_mean_size": 0.9}, "RPBE against r²SCAN+rVV10": {"on_each_member's_sign": {"agree": 4, "disagree": 0}, "on_each_pair's_order": {"agree": 6, "disagree": 0}, "mean_difference": 0.368, "mean_absolute_difference_as_percent_of_the_mean_size": 7.1, "mean_absolute_difference_in_changes_between_members_as_percent_of_their_mean_size": 1.7}}}, {"quantity": "the atom's binding energy in the deepest minimum that was found at the opening with the sheet's atoms in their places, from the free atom (positive where it binds), in eV", "methods_and_checks": ["Plane-wave PAW DFT in our DFT code, on a neutral, free-standing sheet. r²SCAN+rVV10 (in TaS₂ and NbS₂, rev-vdW-DF2) relaxed the minima and paths, which the learned potential PET-MAD-S 1.6 proposed, and the other functionals are single points at its structures. The barriers are unchecked, as we found no measured one for a metal's passage through a known opening. Against related measurements, mostly on supported sheets or bulk crystals, r²SCAN+rVV10 missed two of our marks. Taking a top under the free atom's energy plus 0.3 eV as passable, it gave 4 of 5 reported outcomes (3 of them inferred with DFT's help), but not the only one that was blocked, Au at bilayer silica. For K on graphene it gave a binding 46% (0.46 eV) stronger, and a height just over 7% lower, than those on graphite, against marks of 25% and 7%. It met our marks on 6 bond lengths in graphene's holes (1.2% off on average; 4 are EXAFS fits of N-doped carbon powders) and on adatoms' sites and magnetism (5 of 6 right, but not Co's site). The search can miss a lower path or minimum. A second one, with other random starts and twice the effort, moved 5 of 58 random cases' barriers by over 0.1 eV: one down by 0.4 eV (53%), and four up by 8 to 14%. Another learned potential led DFT to a barrier over 0.1 eV lower in 2 of 27 (by 4 to 5%), and to such a deeper minimum in 1 of 28 (by 7% of its binding). Cells about twice as large moved 10 barriers by 0.05 eV on average (1.5% of their mean, but 45% of the smallest), and their binding energies by up to 7%, though the cases that depend most on the k-mesh weren't among them. In 4 cases VASP, on the same structures, differed by up to 0.02 eV in the barrier (at most 8%) and up to 0.13 eV in the binding energy (29% of that one)."], "members": [{"member": "0%", "r²SCAN+rVV10": 1.4, "HSE06+rVV10": 1.49, "rev-vdW-DF2": 1.27, "RPBE": 0.67}, {"member": "2%", "r²SCAN+rVV10": 1.72, "HSE06+rVV10": 1.84, "rev-vdW-DF2": 1.58, "RPBE": 0.98}, {"member": "4%", "r²SCAN+rVV10": 2.03, "HSE06+rVV10": 2.19, "rev-vdW-DF2": 1.87, "RPBE": 1.27}, {"member": "6%", "r²SCAN+rVV10": 2.31, "HSE06+rVV10": 2.57, "rev-vdW-DF2": 2.11, "RPBE": 1.51}], "agreement": {"margin": 0.1, "all methods": {"on_each_member's_sign": {"agree": 4, "disagree": 0}, "on_each_pair's_order": {"agree": 6, "disagree": 0}}, "HSE06+rVV10 against r²SCAN+rVV10": {"on_each_member's_sign": {"agree": 4, "disagree": 0}, "on_each_pair's_order": {"agree": 6, "disagree": 0}, "mean_difference": 0.158, "mean_absolute_difference_as_percent_of_the_mean_size": 8.4, "mean_absolute_difference_in_changes_between_members_as_percent_of_their_mean_size": 18.1}, "rev-vdW-DF2 against r²SCAN+rVV10": {"on_each_member's_sign": {"agree": 4, "disagree": 0}, "on_each_pair's_order": {"agree": 6, "disagree": 0}, "mean_difference": -0.157, "mean_absolute_difference_as_percent_of_the_mean_size": 8.4, "mean_absolute_difference_in_changes_between_members_as_percent_of_their_mean_size": 7.6}, "RPBE against r²SCAN+rVV10": {"on_each_member's_sign": {"agree": 4, "disagree": 0}, "on_each_pair's_order": {"agree": 6, "disagree": 0}, "mean_difference": -0.757, "mean_absolute_difference_as_percent_of_the_mean_size": 40.6, "mean_absolute_difference_in_changes_between_members_as_percent_of_their_mean_size": 7.6}}}]}